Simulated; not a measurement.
{"series": "Bi on Sn in SnO₂", "what_changes": "the dopant's concentration, and with it the shape of its ordered array", "about": "These values are gathered from the members' own records, and the series may have further members that aren't given here. A pair of members is compared in the methods that have both. The methods disagree on it if two put it in opposite orders, each by more than any stated margin, and it's otherwise too close to tell if one is within that margin. Signs are counted likewise. A percentage is null where the mean size is within the margin. Agreement between methods doesn't show that they're right.", "quantities": [{"quantity": "free electrons for each dopant, with holes negative", "methods_and_checks": ["Plane-wave PAW calculations in VASP 6.6.1 (our patched build) of ordered supercells with the undoped lattice, on r²SCAN's structures (with rVV10 in a layered host), with no spin–orbit coupling. Our own script unfolds their bands onto the host's."], "members": [{"member": "2.08% of the Sn sites (5.7×10²⁰ cm⁻³)", "note": "In r²SCAN, TASK and LAK it has a moment. In r²SCAN its carriers are neither clearly free nor clearly bound. In r²SCAN, TASK and LAK a band edge isn't well defined.", "TASK": 0.0, "LAK": 0.0}, {"member": "4.17% of the Sn sites (1.1×10²¹ cm⁻³)", "note": "In HSE06, r²SCAN, TASK and LAK it has a moment. In r²SCAN, TASK and LAK its carriers are neither clearly free nor clearly bound. In HSE06, r²SCAN, TASK and LAK a band edge isn't well defined.", "HSE06": 0.0}, {"member": "6.25% of the Sn sites (1.7×10²¹ cm⁻³)", "note": "In HSE06, r²SCAN, TASK and LAK it has a moment. In r²SCAN, TASK and LAK its carriers are neither clearly free nor clearly bound. In HSE06, r²SCAN, TASK and LAK a band edge isn't well defined.", "HSE06": 0.0}]}, {"quantity": "the gap between the cell's own filled and empty bands, at the undoped lattice, in eV", "methods_and_checks": ["Plane-wave PAW calculations in VASP 6.6.1 (our patched build) of ordered supercells with the undoped lattice, on r²SCAN's structures (with rVV10 in a layered host), with no spin–orbit coupling. Our own script unfolds their bands onto the host's. It's over the k-points that were run, and counts the dopant's own bands. It's negative where they overlap, and isn't given where the carriers are clearly free or a band is partly filled."], "members": [{"member": "2.08% of the Sn sites (5.7×10²⁰ cm⁻³)", "note": "In r²SCAN, TASK and LAK it has a moment. In r²SCAN its carriers are neither clearly free nor clearly bound. In r²SCAN, TASK and LAK a band edge isn't well defined.", "r²SCAN": 0.011, "TASK": 0.348, "LAK": 0.328}, {"member": "4.17% of the Sn sites (1.1×10²¹ cm⁻³)", "note": "In HSE06, r²SCAN, TASK and LAK it has a moment. In r²SCAN, TASK and LAK its carriers are neither clearly free nor clearly bound. In HSE06, r²SCAN, TASK and LAK a band edge isn't well defined.", "HSE06": 0.4, "r²SCAN": -0.242, "TASK": 0.129, "LAK": 0.106}, {"member": "6.25% of the Sn sites (1.7×10²¹ cm⁻³)", "note": "In HSE06, r²SCAN, TASK and LAK it has a moment. In r²SCAN, TASK and LAK its carriers are neither clearly free nor clearly bound. In HSE06, r²SCAN, TASK and LAK a band edge isn't well defined.", "HSE06": 0.229, "TASK": -0.094, "LAK": -0.11}], "agreement": {"margin": 0.01, "all methods": {"on_each_member's_sign": {"agree": 1, "disagree": 2}, "on_each_pair's_order": {"agree": 3, "disagree": 0}}, "LAK against TASK": {"on_each_member's_sign": {"agree": 3, "disagree": 0}, "on_each_pair's_order": {"agree": 3, "disagree": 0}, "mean_difference": -0.0197, "mean_absolute_difference_as_percent_of_the_mean_size": 10.3, "mean_absolute_difference_in_changes_between_members_as_percent_of_their_mean_size": 1.6}, "r²SCAN against TASK": {"on_each_member's_sign": {"agree": 1, "disagree": 1}, "on_each_pair's_order": {"agree": 1, "disagree": 0}, "mean_difference": -0.354, "mean_absolute_difference_as_percent_of_the_mean_size": 148.4, "mean_absolute_difference_in_changes_between_members_as_percent_of_their_mean_size": 15.5}, "HSE06 against TASK": {"on_each_member's_sign": {"agree": 1, "disagree": 1}, "on_each_pair's_order": {"agree": 1, "disagree": 0}, "mean_difference": 0.297, "mean_absolute_difference_as_percent_of_the_mean_size": 266.4, "mean_absolute_difference_in_changes_between_members_as_percent_of_their_mean_size": 23.3}}}, {"quantity": "the lattice's mean linear strain over the dopants' density, in Å³", "methods_and_checks": ["r²SCAN in VASP 6.6.1 (our patched build): the stress of an ordered supercell, relaxed at the undoped lattice, over the host's stiffness. Against measured lattices, for 17 dopants in Si, Ge, diamond, GaAs, GaSb and two oxides, the median error in the strain over the dopants' density was 0.25 Å³, or 9%, with every sign right, which passed our check. In those oxides, Nb's in SrTiO₃ was 1% too large, and Sn's in In₂O₃ 37% too small. It has no layered host."], "members": [{"member": "2.08% of the Sn sites (5.7×10²⁰ cm⁻³)", "note": "In r²SCAN, TASK and LAK it has a moment. In r²SCAN its carriers are neither clearly free nor clearly bound. In r²SCAN, TASK and LAK a band edge isn't well defined.", "r²SCAN": 3.1}, {"member": "4.17% of the Sn sites (1.1×10²¹ cm⁻³)", "note": "In HSE06, r²SCAN, TASK and LAK it has a moment. In r²SCAN, TASK and LAK its carriers are neither clearly free nor clearly bound. In HSE06, r²SCAN, TASK and LAK a band edge isn't well defined.", "r²SCAN": 3.12}, {"member": "6.25% of the Sn sites (1.7×10²¹ cm⁻³)", "note": "In HSE06, r²SCAN, TASK and LAK it has a moment. In r²SCAN, TASK and LAK its carriers are neither clearly free nor clearly bound. In HSE06, r²SCAN, TASK and LAK a band edge isn't well defined.", "r²SCAN": 3.13}]}]}